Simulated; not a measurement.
{"series": "Al0.75Sc0.25N with 4 Ga on cation sites, in a cell of 48 formula units, as a film", "what_changes": "the strain", "about": "These values are gathered from the members' own records, and the series may have further members that aren't given here. A pair of members is compared in the methods that have both. The methods disagree on it if two put it in opposite orders, each by more than any stated margin, and it's otherwise too close to tell if one is within that margin. Signs are counted likewise. A percentage is null where the mean size is within the margin. Agreement between methods doesn't show that they're right.", "quantities": [{"quantity": "the wurtzite phase's gap, in eV", "methods_and_checks": ["DFT, from structures that the learned potential PET-MAD proposed. Each semilocal functional has its own relaxations, and any other method is a single point on those of r²SCAN+rVV10. A film is a bulk cell, strained from its own composition's stress-free wurtzite phase. The gap counts a defect's level. The nearest checks against measurements follow. The HSE06 gap, against AlScN, AlBN, AlYN and ZnMgO films: 12% off on 13 values (mark 10%); the changes are 39% off; 7 of 8 go the right way. This missed our marks."], "members": [{"member": "-3%", "r²SCAN+rVV10": 4.03, "r²SCAN": 4.05, "PBEsol": 3.59, "LDA": 3.57, "HSE06": 4.94}, {"member": "-2%", "r²SCAN+rVV10": 4.07, "r²SCAN": 4.09, "PBEsol": 3.63, "LDA": 3.62, "HSE06": 4.97}, {"member": "-1%", "r²SCAN+rVV10": 4.09, "r²SCAN": 4.11, "PBEsol": 3.65, "LDA": 3.63, "HSE06": 4.97}, {"member": "0%", "r²SCAN+rVV10": 3.94, "r²SCAN": 3.97, "PBEsol": 3.46, "LDA": 3.43, "HSE06": 4.82}, {"member": "1%", "r²SCAN+rVV10": 3.73, "r²SCAN": 3.77, "PBEsol": 3.24, "LDA": 3.2, "HSE06": 4.61}, {"member": "2%", "r²SCAN+rVV10": 3.52, "r²SCAN": 3.56, "PBEsol": 3.03, "LDA": 2.97, "HSE06": 4.4}, {"member": "3%", "r²SCAN+rVV10": 3.3, "r²SCAN": 3.36, "PBEsol": 2.81, "LDA": 2.75, "HSE06": 4.18}], "agreement": {"margin": 0.03, "all methods": {"on_each_member's_sign": {"agree": 7, "disagree": 0}, "on_each_pair's_order": {"agree": 18, "disagree": 0, "too_close_to_tell": 3}}, "r²SCAN against r²SCAN+rVV10": {"on_each_member's_sign": {"agree": 7, "disagree": 0}, "on_each_pair's_order": {"agree": 20, "disagree": 0, "too_close_to_tell": 1}, "mean_difference": 0.0329, "mean_absolute_difference_as_percent_of_the_mean_size": 0.9, "mean_absolute_difference_in_changes_between_members_as_percent_of_their_mean_size": 4.8}, "PBEsol against r²SCAN+rVV10": {"on_each_member's_sign": {"agree": 7, "disagree": 0}, "on_each_pair's_order": {"agree": 20, "disagree": 0, "too_close_to_tell": 1}, "mean_difference": -0.467, "mean_absolute_difference_as_percent_of_the_mean_size": 12.3, "mean_absolute_difference_in_changes_between_members_as_percent_of_their_mean_size": 8.0}, "LDA against r²SCAN+rVV10": {"on_each_member's_sign": {"agree": 7, "disagree": 0}, "on_each_pair's_order": {"agree": 20, "disagree": 0, "too_close_to_tell": 1}, "mean_difference": -0.501, "mean_absolute_difference_as_percent_of_the_mean_size": 13.2, "mean_absolute_difference_in_changes_between_members_as_percent_of_their_mean_size": 14.6}, "HSE06 against r²SCAN+rVV10": {"on_each_member's_sign": {"agree": 7, "disagree": 0}, "on_each_pair's_order": {"agree": 18, "disagree": 0, "too_close_to_tell": 3}, "mean_difference": 0.887, "mean_absolute_difference_as_percent_of_the_mean_size": 23.3, "mean_absolute_difference_in_changes_between_members_as_percent_of_their_mean_size": 3.4}}}, {"quantity": "the barrier to uniform reversal by the layered hexagonal structure, in meV per formula unit", "methods_and_checks": ["DFT, from structures that the learned potential PET-MAD proposed. Each semilocal functional has its own relaxations, and any other method is a single point on those of r²SCAN+rVV10. A film is a bulk cell, strained from its own composition's stress-free wurtzite phase. A barrier is its top over the starting state, so it leaves out the larger climb from any lower structure on the way. Barriers have no measured values. The nearest checks against measurements follow, for r²SCAN+rVV10. The steepest slope of a uniform reversal's energy against its polarisation, in stress-free cells, against alloy films' coercive fields: 4.0 times as large on 9 values (mark 50%). This missed our marks. In clamped AlScN it's 6 times. Films switch by nuclei and moving walls. That slope's relative changes, against those of coercive fields: the changes are 39% off; 12 of 14 go the right way. This met our marks."], "members": [{"member": "-3%", "r²SCAN+rVV10": 553.7, "r²SCAN": 555.7, "PBEsol": 509.6, "LDA": 520.1, "HSE06": 548.5}, {"member": "-2%", "r²SCAN+rVV10": 463.5, "r²SCAN": 468.7, "PBEsol": 420.0, "LDA": 426.2, "HSE06": 460.2}, {"member": "-1%", "r²SCAN+rVV10": 381.5, "r²SCAN": 388.5, "PBEsol": 339.5, "LDA": 342.1, "HSE06": 379.7}, {"member": "0%", "r²SCAN+rVV10": 307.5, "r²SCAN": 315.9, "PBEsol": 267.4, "LDA": 267.0, "HSE06": 306.9}, {"member": "1%", "r²SCAN+rVV10": 240.8, "r²SCAN": 250.2, "PBEsol": 203.0, "LDA": 200.1, "HSE06": 241.1}, {"member": "2%", "r²SCAN+rVV10": 180.6, "r²SCAN": 190.5, "PBEsol": 145.4, "LDA": 140.7, "HSE06": 181.6}, {"member": "3%", "r²SCAN+rVV10": 126.2, "r²SCAN": 136.2, "PBEsol": 94.1, "LDA": 88.1, "HSE06": 127.8}], "agreement": {"margin": 2.0, "all methods": {"on_each_member's_sign": {"agree": 7, "disagree": 0}, "on_each_pair's_order": {"agree": 21, "disagree": 0}}, "r²SCAN against r²SCAN+rVV10": {"on_each_member's_sign": {"agree": 7, "disagree": 0}, "on_each_pair's_order": {"agree": 21, "disagree": 0}, "mean_difference": 7.41, "mean_absolute_difference_as_percent_of_the_mean_size": 2.3, "mean_absolute_difference_in_changes_between_members_as_percent_of_their_mean_size": 1.8}, "PBEsol against r²SCAN+rVV10": {"on_each_member's_sign": {"agree": 7, "disagree": 0}, "on_each_pair's_order": {"agree": 21, "disagree": 0}, "mean_difference": -39.3, "mean_absolute_difference_as_percent_of_the_mean_size": 12.2, "mean_absolute_difference_in_changes_between_members_as_percent_of_their_mean_size": 2.9}, "LDA against r²SCAN+rVV10": {"on_each_member's_sign": {"agree": 7, "disagree": 0}, "on_each_pair's_order": {"agree": 21, "disagree": 0}, "mean_difference": -38.5, "mean_absolute_difference_as_percent_of_the_mean_size": 12.0, "mean_absolute_difference_in_changes_between_members_as_percent_of_their_mean_size": 1.5}, "HSE06 against r²SCAN+rVV10": {"on_each_member's_sign": {"agree": 7, "disagree": 0}, "on_each_pair's_order": {"agree": 21, "disagree": 0}, "mean_difference": -1.14, "mean_absolute_difference_as_percent_of_the_mean_size": 0.6, "mean_absolute_difference_in_changes_between_members_as_percent_of_their_mean_size": 1.6}}}, {"quantity": "the barrier on the lowest free path found, in meV per formula unit", "methods_and_checks": ["DFT, from structures that the learned potential PET-MAD proposed. Each semilocal functional has its own relaxations, and any other method is a single point on those of r²SCAN+rVV10. A film is a bulk cell, strained from its own composition's stress-free wurtzite phase. A barrier is its top over the starting state, so it leaves out the larger climb from any lower structure on the way. On a free path the rows of atoms needn't reverse in step, so its barrier depends on the cell's size. The main method is r²SCAN+rVV10. The other methods have only the saddle that is highest in the main one. Barriers have no measured values. The nearest checks against measurements follow, for r²SCAN+rVV10. The steepest slope of a uniform reversal's energy against its polarisation, in stress-free cells, against alloy films' coercive fields: 4.0 times as large on 9 values (mark 50%). This missed our marks. In clamped AlScN it's 6 times. Films switch by nuclei and moving walls. That slope's relative changes, against those of coercive fields: the changes are 39% off; 12 of 14 go the right way. This met our marks."], "members": [{"member": "-3%", "r²SCAN+rVV10": 86.9, "r²SCAN": 81.5, "PBEsol": 83.5, "LDA": 88.3, "HSE06": 79.5}, {"member": "-2%", "r²SCAN+rVV10": 87.0, "r²SCAN": 81.4, "PBEsol": 84.3, "LDA": 89.6, "HSE06": 79.8}, {"member": "-1%", "r²SCAN+rVV10": 86.9, "r²SCAN": 83.0, "PBEsol": 82.5, "LDA": 86.4, "HSE06": 81.9}, {"member": "0%", "r²SCAN+rVV10": 76.9, "r²SCAN": 74.3, "PBEsol": 73.5, "LDA": 76.1, "HSE06": 73.9}, {"member": "1%", "r²SCAN+rVV10": 71.0, "r²SCAN": 68.9, "PBEsol": 67.5, "LDA": 69.6, "HSE06": 68.5}, {"member": "2%", "r²SCAN+rVV10": 61.2, "r²SCAN": 59.7, "PBEsol": 57.6, "LDA": 58.8, "HSE06": 59.1}, {"member": "3%", "r²SCAN+rVV10": 56.5, "r²SCAN": 56.1, "PBEsol": 51.2, "LDA": 51.5, "HSE06": 54.8}], "agreement": {"margin": 2.0, "all methods": {"on_each_member's_sign": {"agree": 7, "disagree": 0}, "on_each_pair's_order": {"agree": 18, "disagree": 1, "too_close_to_tell": 2}}, "r²SCAN against r²SCAN+rVV10": {"on_each_member's_sign": {"agree": 7, "disagree": 0}, "on_each_pair's_order": {"agree": 18, "disagree": 0, "too_close_to_tell": 3}, "mean_difference": -3.07, "mean_absolute_difference_as_percent_of_the_mean_size": 4.1, "mean_absolute_difference_in_changes_between_members_as_percent_of_their_mean_size": 15.9}, "PBEsol against r²SCAN+rVV10": {"on_each_member's_sign": {"agree": 7, "disagree": 0}, "on_each_pair's_order": {"agree": 18, "disagree": 0, "too_close_to_tell": 3}, "mean_difference": -3.76, "mean_absolute_difference_as_percent_of_the_mean_size": 5.0, "mean_absolute_difference_in_changes_between_members_as_percent_of_their_mean_size": 6.3}, "LDA against r²SCAN+rVV10": {"on_each_member's_sign": {"agree": 7, "disagree": 0}, "on_each_pair's_order": {"agree": 18, "disagree": 0, "too_close_to_tell": 3}, "mean_difference": -0.871, "mean_absolute_difference_as_percent_of_the_mean_size": 2.7, "mean_absolute_difference_in_changes_between_members_as_percent_of_their_mean_size": 19.7}, "HSE06 against r²SCAN+rVV10": {"on_each_member's_sign": {"agree": 7, "disagree": 0}, "on_each_pair's_order": {"agree": 18, "disagree": 0, "too_close_to_tell": 3}, "mean_difference": -4.13, "mean_absolute_difference_as_percent_of_the_mean_size": 5.5, "mean_absolute_difference_in_changes_between_members_as_percent_of_their_mean_size": 18.8}}}, {"quantity": "the polarisation that reverses by the layered hexagonal structure, in μC/cm²", "methods_and_checks": ["DFT, from structures that the learned potential PET-MAD proposed. Each semilocal functional has its own relaxations, and any other method is a single point on those of r²SCAN+rVV10. A film is a bulk cell, strained from its own composition's stress-free wurtzite phase. The nearest checks against measurements follow, for r²SCAN+rVV10. The polarisation, against the remanent one of AlScN, AlBN, AlYN, AlGdN, GaScN and ZnMgO films: 7% off on 15 values (mark 10%); the changes are 37% off; 6 of 6 go the right way. This met our marks."], "members": [{"member": "-3%", "r²SCAN+rVV10": 135.0, "r²SCAN": 134.8, "PBEsol": 134.5, "LDA": 136.6}, {"member": "-2%", "r²SCAN+rVV10": 129.6, "r²SCAN": 129.4, "PBEsol": 128.9, "LDA": 130.8}, {"member": "-1%", "r²SCAN+rVV10": 123.9, "r²SCAN": 124.0, "PBEsol": 123.2, "LDA": 124.8}, {"member": "0%", "r²SCAN+rVV10": 118.2, "r²SCAN": 118.4, "PBEsol": 117.1, "LDA": 118.4}, {"member": "1%", "r²SCAN+rVV10": 112.1, "r²SCAN": 112.5, "PBEsol": 110.7, "LDA": 111.6}, {"member": "2%", "r²SCAN+rVV10": 105.7, "r²SCAN": 106.5, "PBEsol": 103.8, "LDA": 104.3}, {"member": "3%", "r²SCAN+rVV10": 98.7, "r²SCAN": 100.0, "PBEsol": 96.0, "LDA": 96.1}], "agreement": {"margin": 0.3, "all methods": {"on_each_member's_sign": {"agree": 7, "disagree": 0}, "on_each_pair's_order": {"agree": 21, "disagree": 0}}, "r²SCAN against r²SCAN+rVV10": {"on_each_member's_sign": {"agree": 7, "disagree": 0}, "on_each_pair's_order": {"agree": 21, "disagree": 0}, "mean_difference": 0.343, "mean_absolute_difference_as_percent_of_the_mean_size": 0.4, "mean_absolute_difference_in_changes_between_members_as_percent_of_their_mean_size": 4.0}, "PBEsol against r²SCAN+rVV10": {"on_each_member's_sign": {"agree": 7, "disagree": 0}, "on_each_pair's_order": {"agree": 21, "disagree": 0}, "mean_difference": -1.29, "mean_absolute_difference_as_percent_of_the_mean_size": 1.1, "mean_absolute_difference_in_changes_between_members_as_percent_of_their_mean_size": 5.8}, "LDA against r²SCAN+rVV10": {"on_each_member's_sign": {"agree": 7, "disagree": 0}, "on_each_pair's_order": {"agree": 21, "disagree": 0}, "mean_difference": -0.0857, "mean_absolute_difference_as_percent_of_the_mean_size": 1.0, "mean_absolute_difference_in_changes_between_members_as_percent_of_their_mean_size": 11.4}}}]}